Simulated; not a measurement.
{"formula": "BaSr2Mg2", "space_group": "P4/mbm", "property": "Bader charges", "method": {"name": "r²SCAN, with Bader's analysis of the density", "program": "our DFT code", "known_error": "In our tests on over 100 crystals, our DFT code's and VASP's mean charges of an element differed by 0.01 e in the median, and by about 0.3 e at most, in perchlorates, where our DFT code's match a calculation with all the electrons."}, "notes": ["A Bader charge is not an oxidation state: in a salt it's usually smaller, and in an alloy it also counts how the atoms share the space.", "Our own script averages the atoms' charges, and gives any maximum of the density on a bond between two like atoms of a non-metal or metalloid to those atoms.", "Electrons between the atoms, as in an electride, count as an atom's unless the density has a maximum there."], "structure": {"cell": {"a": 9.375, "c": 5.059}, "sites": [["Ba", "2a", 0, 0, 0], ["Sr", "4h", 0.1684, 0.6684, 0.5], ["Mg", "4g", 0.3815, 0.8815, 0]], "relaxed_in": "r²SCAN", "starting_structure": "a calculated one from the Alexandria database"}, "values": {"mean_charges_e": {"Ba": 0.57, "Sr": 1.12, "Mg": -1.41}, "mean_basin_volumes_Å3": {"Ba": 47.0, "Sr": 29.7, "Mg": 58.0}}, "ground_state": {"method": "r²SCAN", "program": "our DFT code", "energy_above_hull_meV_per_atom": 72, "magnetic_order": "none"}, "run_times": {"this_property": ["Our DFT code, r²SCAN single point with Bader charges (10 atoms, 192 k-points): 37 s on 4 vCPUs (Intel Xeon)."]}}